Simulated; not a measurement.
{"formula": "Rh2NiSi", "space_group": "Fm-3m", "property": "magnetic ground state among collinear orders", "method": {"name": "r²SCAN", "program": "dft", "known_error": "On metals of V to Ni other than oxides and halides in our tests, it told rightly whether a magnet has a net moment or is an antiferromagnet in 82 of 96, made strong magnets' net moments 14% too large on average, and gave moments to 13 of 22 that have no magnetic order. Its competing phases and elements may have used any of our builds. Put on one zero, their energies agreed within 0.13 meV per atom in nine of ten, but about one magnetic run in fifty ended in another state."}, "notes": ["The moments are spins alone, and a site's is that within a sphere whose radius is about 0.4 of its atom's shortest bond.", "Plain r²SCAN's moments in the antiferromagnetic metals that we tested were about right where the measured ones are large, but 1 to 2 μB too high where those are about 2 μB or less. Plain r²SCAN also gives moments, small or large, to many metals that have no magnetic order."], "caution": "Some of these results are doubtful; see the notes after them.", "structure": {"cell": {"a": 5.837}, "sites": [["Rh", "8c", 0.25, 0.25, 0.25], ["Ni", "4a", 0, 0, 0], ["Si", "4b", 0.5, 0.5, 0.5]], "relaxed_in": "r²SCAN", "starting_structure": "a calculated one from the Alexandria database"}, "values": {"magnetic_order": "antiferromagnetic", "kind_of_order_is_decided_in_this_method": true, "net_moment_μB_per_formula_unit": 0.0, "site_moments_μB": {"Rh": [0.33, -0.33, 0.21, -0.21], "Ni": [0.94, -0.94]}, "list_of_orders": [{"order": "parallel spins", "energy_meV_per_magnetic_atom": 0}, {"order": "spins opposed in none of the Ni–Rh pairs at 2.52 Å, 1/4 of the Ni–Ni pairs at 4.12 Å and half at 5.83 Å (0.3 μB on only half of the Rh)", "energy_meV_per_magnetic_atom": 6.3}, {"order": "spins opposed in 2/3 of the Ni–Ni pairs at 4.12 Å and 1/3 at 5.83 Å (no moment on Rh)", "energy_meV_per_magnetic_atom": 24}]}, "ground_state": {"method": "r²SCAN", "program": "dft", "energy_above_hull_meV_per_atom": 56}, "notes_on_the_results": {"notes": ["By their coarse meshes of k-points, the list's energies can be several meV off.", "Spins are opposed in 1/4 of the Ni–Ni pairs at 4.13 Å and in half at 5.84 Å. The spins form (111) layers 3.4 Å apart, two up and two down.", "This is the lowest state found from six collinear starts. The list's distances and energies, per Ni, are from rougher runs with fewer k-points, on the structure relaxed from parallel spins. The order that ends lowest has 1/8 of Ni–Rh at 2.52 Å, 1/4 of Ni–Ni at 4.12 Å and half at 5.83 Å opposed. With the two compared states relaxed and with the full k-points, this state lies 20 meV per Ni below parallel spins. The list leaves out further states, from +35 up.", "In its magnetic order, a distortion strains the crystal by up to 1.0% and shifts atoms by up to 0.07 Å, which is averaged out in the structure that is given."]}}